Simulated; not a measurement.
{"formula": "Ge2TeSe", "space_group": "R3m", "property": "spontaneous polarisation and its reversal", "method": {"name": "r²SCAN+rVV10, by the Berry phase along a path from a relaxed non-polar structure, at 0 K", "program": "The DFT code, with our own scripts for that structure, the path, the branch and the barrier", "known_error": "No measurement tests this route's polarisation, but those of 22 ferroelectric phases were typically 28% from the measured ones in our tests."}, "notes": ["The polarisation by this route is the change from the reference, a non-polar structure halfway to the reversed crystal, on the one branch that the Berry phase follows over 10 points of a path from there to the crystal, which are interpolated and not relaxed. It is the charge that this route carries, and one that moves other atoms, or turns whole molecules, can give another size or the opposite sign.", "The reference was relaxed with its symmetry held, and is given with its own axes, origin and order of sites.", "The ideal field comes from the path's steepest slope of the energy against the polarisation, with the whole crystal turning over at once. Real crystals switch at far lower fields, by moving the walls between domains, if they don't break down first.", "Of two far references that were found, DFT was given only the one that a learned potential, PET-OMat, chose after relaxing each itself. No value here is the potential's.", "References were sought only in the crystal's primitive cell. An antipolar order that needs a larger cell wasn't tried, and could lie far lower, even below the crystal.", "The search can miss a real ferroelectric, as in our tests it did NaNO₂, which reverses by turning its groups.", "Spin–orbit coupling, which the path leaves out, may narrow the gap along it, and if it closes the gap the polarisation doesn't hold.", "The remaining notes are on the crystal's structure and ground state.", "With spin–orbit coupling a gap in r²SCAN+rVV10 is usually too narrow, so it needn't be nearer the real one than the gap without."], "caution": "Some of these results are doubtful; see the notes after them.", "structure": {"cell": {"a": 3.941, "c": 23.933}, "sites": [["Ge", "3a", 0, 0, 0], ["Ge", "3a", 0, 0, 0.17], ["Te", "3a", 0, 0, 0.5681], ["Se", "3a", 0, 0, 0.3864]], "relaxed_in": "r²SCAN+rVV10", "starting_structure": "a calculated one from the Alexandria database"}, "values": {"spontaneous_polarisation_μC_per_cm2": null, "switching_barrier_upper_bound_meV_per_atom": 50.5, "polar_well_depth_upper_bound_meV_per_atom": -11.9, "ideal_switching_field_upper_bound_MV_per_cm": 13.2, "polarisation_by_this_route_μC_per_cm2": 101, "its_components_along_the_axes_μC_per_cm2": {"c": 101}, "quanta_between_branches_μC_per_cm2": {"c": 357}, "shifts_along_the_polarisation_Å": {"Ge1": 0.6, "Ge2": 0.93, "Te": 0.36, "Se": 0.0}, "reference_band_gap_eV": 0.2, "reference_energy_above_the_crystal_meV_per_atom": -11.9, "reference_structure": {"space_group": "R-3m", "cell": {"a": 4.084, "c": 19.92}, "sites": [["Ge", "6c", 0, 0, 0.2447], ["Te", "3a", 0, 0, 0], ["Se", "3b", 0, 0, 0.5]]}}, "ground_state": {"method": "r²SCAN+rVV10", "program": "dft", "energy_above_hull_meV_per_atom": 85, "magnetic_order": "none"}, "notes_on_the_results": {"notes": ["The polarisation is given as this route's and not as the crystal's, since only long routes were found, and those can differ widely in the charge that they carry.", "The shifts of the crystal's sites run from the reference to the crystal, and are measured from the mean of the Se atoms. The largest shift in any direction is 1.97 Å, of Ge.", "Barrier to reversal: at most 50.5 meV per atom, which is the rise out of the reference, since that lies lower. The crystal needs only 38.7 meV per atom, or less, to fall into it, over a hump at 36% of the way. The points between the two are interpolated and not relaxed, and another route could be easier.", "The path has a gap at every point that was calculated.", "The search found only far references, which take a large shear, or a shift of over 1.2 Å for some atom or 0.56 Å as a root mean square. A real crystal may well not switch by so long a route.", "The reference lies below the crystal, so the crystal is at best metastable.", "The remaining notes are on the crystal's structure and ground state.", "Another structure of this formula, one from the Materials Project in space group R-3m, whose strongest bonds, judged by their lengths, form a three-dimensional network, lies 11 meV per atom below the crystal.", "In r²SCAN+rVV10, a gap as narrow as this crystal's is often half the real one, or less."]}, "run_times": {"this_property": ["The learned potential PET-OMat, screening of polarisation-switching paths (4 atoms, 2 paths): 14 s on 4 vCPUs (AMD EPYC).", "r²SCAN+rVV10 relaxation, 2 runs (4 atoms, 192 k-points): 14 s (6 steps) and 28 s (11 steps) on 4 vCPUs (AMD EPYC).", "r²SCAN+rVV10 relaxation (4 atoms, 405 k-points, 6 steps): 15 s on 16 vCPUs (AMD EPYC).", "r²SCAN+rVV10 single point with band energies (4 atoms, 240 k-points, bands at 356 k-points): 9 s on 16 vCPUs (AMD EPYC).", "r²SCAN+rVV10 single point with band energies, 4 runs (4 atoms, 240 k-points): from 7 s (bands at 22 k-points) to 12 s (bands at 49 k-points) on 4 vCPUs (AMD EPYC), summing to 38 s.", "r²SCAN+rVV10 single point with Berry-phase polarisation, 9 runs (4 atoms, 10×10×10 k-mesh): 54 s to 2.3 min each on 4 vCPUs (AMD EPYC), summing to 16 min.", "r²SCAN+rVV10 single point with Berry-phase polarisation (4 atoms, 10×10×10 k-mesh): 28 s on 16 vCPUs (AMD EPYC).", "Together these used 85 vCPU-minutes."]}}